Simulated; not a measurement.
{"formula": "Y3Mg3Ir2Pd", "space_group": "P-62m", "property": "optical response and colour of a metal", "method": {"name": "r²SCAN", "program": "dft", "known_error": "In our tests on 21 metals, its reflectance near 633 nm missed the measured one by 4 percentage points in the median, but by 19 to 28 in copper, TiN and AuAl₂, and in an earlier test by 38 in VN."}, "notes": ["The spectrum is that of independent particles, without local fields or spin–orbit coupling. The free electrons' damping isn't calculated, but taken as 0.1 eV. The transitions between bands are smeared by 0.1 eV, and their lifetimes, which would smooth peaks and dips, are left out.", "A reflectance is a flat surface's at normal incidence, and the colour is that of its mirror reflection in daylight. They and ε are means over polarisations. The film is free-standing and has that mean ε, and the sunlight is AM1.5G. The sphere is far smaller than the wavelength, and a value for a range is a mean over photon energy.", "The lowest plasmon is taken as the first energy at which ε₁ rises through zero with an ε₂ under 2, or under 5 if that zero is sharp. The strongest peak of energy loss can lie far higher. Over 8 eV ε₁ often grazes zero, so the plasmon can be many eV wide, and another zero could have counted. Its energy hasn't been tested against measurement."], "structure": {"cell": {"a": 7.364, "c": 3.981}, "sites": [["Y", "3f", 0.4168, 0, 0], ["Mg", "3g", 0.752, 0, 0.5], ["Ir", "2d", "1/3", "2/3", 0.5], ["Pd", "1a", 0, 0, 0]], "relaxed_in": "r²SCAN", "starting_structure": "a calculated one from the Open Quantum Materials Database"}, "values": {"unscreened_plasma_energy_of_free_electrons_eV": 3.16, "least_unscreened_plasma_energy_over_polarisations_eV": 2.84, "polarisation_of_plasmon_and_onset": "along c", "lowest_plasmon_eV": 9.06, "interband_onset_eV": null, "reflectance_percent": {"450 nm": 56, "550 nm": 55, "633 nm": 60, "650 nm": 60}, "permittivity_at_633_nm": {"ε1": -6.0, "ε2": 19}, "interband_ε2": {"0.5 eV": 66, "0.75 eV": 55, "1 eV": 44, "1.25 eV": 35, "1.5 eV": 29, "2 eV": 18, "3 eV": 12, "5 eV": 4.6}, "plasmonic_quality_−ε1/ε2_at_633_nm": 0.32, "colour_CIELAB": {"L*": 80, "a*": 4, "b*": 0, "C*": 4}, "sunlight_absorbed_by_an_opaque_piece_percent": 38, "daylight_through_a_10_nm_film_percent": 26, "width_of_hyperbolic_range_eV": 0.0, "absorption_of_a_small_sphere_in_water_um2_per_um3": {"400 to 700 nm": 17, "700 to 1350 nm": 4.5}, "mean_interband_ε2_from_800_to_2500_nm": 44}, "ground_state": {"method": "r²SCAN", "program": "dft", "energy_above_hull_meV_per_atom": 0, "magnetic_order": "none"}, "notes_on_the_results": {"notes": ["The DFT code found the electrons' ground state again for the spectrum, with its own PAW datasets, at the structure that an earlier build had relaxed. The spectrum's ε₁ includes, at each photon energy, the part from the empty bands above those that are summed, and from the atoms' cores where their datasets allow that.", "The free electrons' plasma energy is 3.16 eV (2.8 across c and 3.7 along c). The plasmon is given for light polarised along c, where the crystal conducts best. That polarisation's ε₁ first rises through zero at 1.12 eV, but with an ε₂ of 21 that is too damped to count as a plasmon. The lowest zero that is sharp, or has little loss, is the plasmon at 9.06 eV.", "For light polarised along c, the ε₂ of the transitions between bands is already over 1 at 0.3 eV, the lowest energy that is looked at, so no onset is given. A clear window, in which it stays under 1 just above the plasmon, is looked for only where the plasmon lies under 5 eV.", "At 633 nm, depending on the polarisation, it reflects 61% across c and 57% along c, a contrast of 4 points.", "The absorption of a small sphere of it in water has no strong, clear peak between 0.5 and 5 eV, but rises to 116 μm² per μm³ by 5 eV. The sphere's plasmon needs ε₁ near −3.5 and a small ε₂.", "From 1.12 eV to 1.59 eV, ε₁ is negative for one polarisation and positive for another, and that is the widest of several such stretches. But to count as hyperbolic it has to be larger in size than ε₂ in both, and no such range is 0.05 eV wide. Within that stretch it comes nearest at 1.44 eV, where ε is −10 + 31i across c and 4.7 + 27i along c."]}, "run_times": {"this_property": ["r²SCAN single point with independent-particle optics (9 atoms, 396 k-points, 86 empty bands, k·p interpolation between the k-points): 53 s on 16 vCPUs (Intel Xeon)."]}}